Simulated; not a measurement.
{"formula": "Ni3Sb2Se2", "space_group": "C2/m", "property": "Mössbauer parameters", "of": {"nucleus": "121Sb"}, "method": {"name": "r²SCAN", "program": "dft", "known_error": "In our tests its isomer shifts missed 16 measured ones by 0.5 mm/s on average, and its quadrupole couplings missed 83 measured ones of various elements, three of them Sb's, by 10% in the median."}, "notes": ["The parameters are for atoms at rest. Velocities are for the γ ray of 37.13 keV. The coupling is eQVzz, for the ground level's tabulated quadrupole moment Q of −543 mb (Stone, IAEA, INDC(NDS)-0833, 2021). A site's number counts its element's sites in the structure's order.", "The isomer shift is against InSb, from the density at the nucleus by a straight line that is fitted to the measured shifts of 16 sites. In our tests that line put InSb itself at +0.47 mm/s, and not at zero. How well it ranks similar crystals hasn't been tested.", "Spin–orbit coupling is left out, which can move the gradients at and beside Sb. In our tests it moved some heavy elements' by next to nothing, and Bi's in Bi₂Se₃ by over half."], "values": {"sites": {"Sb1": {"isomer_shift_mm_per_s": -1.97, "quadrupole_coupling_mm_per_s": 4.94, "Vzz_1e21_V_per_m2": -11.3, "asymmetry": 0.22, "Vzz_axis": "at 43° to its shortest bond (to Ni)"}, "Sb2": {"isomer_shift_mm_per_s": -3.27, "quadrupole_coupling_mm_per_s": -4.21, "Vzz_1e21_V_per_m2": 9.61, "asymmetry": 0.39, "Vzz_axis": "at 59° to its shortest bond (to Ni)"}}, "mean_isomer_shift_mm_per_s": -2.62}, "structure": {"cell": {"a": 10.991, "b": 8.019, "c": 7.91, "beta": 132.59}, "sites": [["Ni", "4e", 0.25, 0.25, 0], ["Ni", "4g", 0, 0.2072, 0], ["Ni", "4i", 0.4739, 0, 0.6893], ["Sb", "4i", 0.2506, 0, 0.2353], ["Sb", "4i", 0.309, 0, 0.8326], ["Se", "8j", 0.0268, 0.2125, 0.3146]], "relaxed_in": "r²SCAN", "starting_structure": "a guess, made by putting other elements into another crystal's structure, and relaxing or resizing it with learned potentials"}, "ground_state": {"method": "r²SCAN", "program": "dft", "energy_above_hull_meV_per_atom": 53, "magnetic_order": "none"}, "notes_on_the_results": {"notes": ["By Löwdin's projections, Sb1's valence shell holds 1.82 s and 3.29 p electrons, of which the p orbital along the axis of Vzz holds 1.16 electrons, and the two across it 1.06 each on average; Sb2's valence shell holds 1.86 s and 3.22 p electrons, of which the p orbital along the axis of Vzz holds 0.99 electrons, and the two across it 1.12 each on average. These counts move charge from anions to cations, so they compare only between sites with like neighbours, and to about 0.03 electron. In our tests an imbalance of under 0.2 electron followed the gradient poorly. In a few test crystals an s electron was worth about −19 mm/s of shift, and a p electron +1.", "The remaining notes are on the crystal's structure and ground state.", "Another structure of this formula, one from Alexandria in space group C2/m too but with its atoms arranged differently, lies 7 meV per atom below the crystal."]}, "run_times": {"this_property": ["r²SCAN single point with electric field gradients, 2 runs (14 atoms): 31 s (360 k-points) and 54 s (720 k-points) on 16 vCPUs (Intel Xeon).", "r²SCAN single point (14 atoms, 360 k-points): 55 s on 16 vCPUs (Intel Xeon).", "Together these used 37 vCPU-minutes."]}}